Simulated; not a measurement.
{"formula": "YMg5In6", "space_group": "Immm", "property": "Bader charges", "method": {"name": "r²SCAN, with Bader's analysis of the density", "program": "our DFT code", "known_error": "In our tests on over 100 crystals, our DFT code's and VASP's mean charges of an element differed by 0.01 e in the median, and by about 0.3 e at most, in perchlorates, where our DFT code's match a calculation with all the electrons."}, "notes": ["Sites are numbered by element in the order of the structure's list, and are given only where an element's atoms differ by 0.05 e or more.", "A Bader charge is not an oxidation state: in a salt it's usually smaller, and in an alloy it also counts how the atoms share the space.", "Our own script averages the atoms' charges, and gives any maximum of the density on a bond between two like atoms of a non-metal or metalloid to those atoms.", "Electrons between the atoms, as in an electride, count as an atom's unless the density has a maximum there."], "structure": {"cell": {"a": 4.573, "b": 8.754, "c": 13.934}, "sites": [["Y", "2a", 0, 0, 0], ["Mg", "2d", 0.5, 0, 0.5], ["Mg", "4i", 0, 0, 0.332], ["Mg", "4j", 0.5, 0, 0.1727], ["In", "4h", 0, 0.2451, 0.5], ["In", "8l", 0, 0.2505, 0.1696]], "relaxed_in": "r²SCAN", "starting_structure": "a calculated one from the Alexandria database"}, "values": {"mean_charges_e": {"Y": 1.39, "Mg": 1.4, "In": -1.4}, "charges_of_unlike_sites_e": {"Mg1": 1.47, "Mg2": 1.4, "Mg3": 1.36, "In1": -1.34, "In2": -1.42}, "mean_basin_volumes_Å3": {"Y": 18.0, "Mg": 8.4, "In": 36.5}}, "ground_state": {"method": "r²SCAN", "program": "our DFT code", "energy_above_hull_meV_per_atom": 29, "magnetic_order": "none"}, "run_times": {"this_property": ["Our DFT code, r²SCAN single point with Bader charges (12 atoms, 324 k-points): 13 s on 16 vCPUs (AMD EPYC)."]}}